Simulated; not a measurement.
{"formula": "CsBr", "space_group": "Pm-3m", "property": "sound speeds, the Debye temperature, and rough estimates of the thermal conductivity", "method": {"name": "Christoffel's equation for sound, starting from the crystal as relaxed in rVV10", "program": "VASP 6.6.1", "run_in": "rVV10", "by_quantity": ["Debye temperature, longitudinal speed of sound, transverse speed of sound: rVV10, from the elastic constants"], "in_general": "The elastic constants, from strained cells in the ground state's own method, give the speeds and the Debye temperature. Cahill's model gives the conductivity of a glass, and Slack's formula a rough one for the crystal, with no scattering calculated and the anharmonicity guessed from Poisson's ratio. In our test on 51 measured crystals, with r²SCAN's elastic constants, Slack's was typically off by a factor of 2.6, either way. The ground state's own program gives the stresses. Our own scripts fit the elastic constants to them, and apply the published formulas."}, "values": {"longitudinal_sound_speed_of_a_polycrystal_in_km/s": 2.69, "shear_sound_speed_of_a_polycrystal_in_km/s": 1.53, "Debye_mean_of_the_sound_speeds_in_km/s": 1.7, "highest_sound_speed_in_any_direction_in_km/s": 2.72, "lowest_sound_speed_in_any_direction_in_km/s": 1.5, "acoustic_impedance_of_a_polycrystal_in_MRayl": 12.1, "Debye_temperature_from_the_elastic_constants_in_K": 149, "least_lattice_thermal_conductivity_at_300_K_by_Cahill's_model_in_W/(m_K)": 0.27, "lattice_thermal_conductivity_at_300_K_by_Slack's_formula_in_W/(m_K)": 3.3}, "structure": {"cell": {"a": 4.278}, "sites": [["Cs", "1a", 0, 0, 0], ["Br", "1b", 0.5, 0.5, 0.5]], "relaxed_in": "rVV10", "starting_structure": "a measured one from the Crystallography Open Database"}, "notes_on_the_results": {"notes": ["Sound, from the elastic constants by VASP's rVV10: in a polycrystal 2.69 km/s lengthwise and 1.53 in shear, from a bulk modulus of 18.6 GPa, a shear modulus of 10.6 GPa and a density of 4.51 g/cm³. Its acoustic impedance is 12.1 MRayl.", "The three waves' speeds in km/s are 2.72, 1.50 and 1.50 along a. Over all directions they range from 1.50 to 2.72.", "Debye temperature: 149 K, from a mean speed of 1.70 km/s, which is over the single crystal's directions and weights the slowest waves most.", "Cahill's model gives 0.27 W/(m K) at 300 K for the conductivity that its lattice would have as a glass, which is roughly the least that it could have.", "Slack's formula gives 3.3 W/(m K) at 300 K, for 2 atoms in the primitive cell and a Grüneisen parameter of 1.55, which is only guessed from Poisson's ratio, 0.26. No scattering of phonons was calculated."]}, "run_times": {"this_calculation": ["The learned potential PET-OMat, finite-difference Hessian to precondition DFT's relaxation, 2 runs (2 atoms): 1 s each on 4 vCPUs (AMD EPYC).", "VASP, rVV10 relaxation in a fixed cell for the elastic constants, 2 runs (2 atoms, 256 k-points, 1 step): 18 to 21 s each on 16 vCPUs (Intel Xeon).", "Together these used 11 vCPU-minutes."]}}